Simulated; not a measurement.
{"formula": "SmPd2Al3", "space_group": "P6/mmm", "property": "sound speeds, the Debye temperature, and rough estimates of the thermal conductivity", "method": {"name": "Christoffel's equation for sound, starting from the crystal as relaxed in vdW-DF-cx", "program": "VASP 6.6.1", "run_in": "vdW-DF-cx", "by_quantity": ["Debye temperature, longitudinal speed of sound, transverse speed of sound: vdW-DF-cx, from the elastic constants"], "in_general": "The elastic constants, from strained cells in the ground state's own method, give the speeds and the Debye temperature. Cahill's model gives the conductivity of a glass, and Slack's formula a rough one for the crystal, with no scattering calculated and the anharmonicity guessed from Poisson's ratio. In our test on 51 measured crystals, with r²SCAN's elastic constants, Slack's was typically off by a factor of 2.6, either way. The ground state's own program gives the stresses. Our own scripts fit the elastic constants to them, and apply the published formulas.", "caveats": ["Our PAW files hold the 4f electrons of Sm in the core, as those of a trivalent ion, so its 4f moments and levels are left out unless a method treats that shell by name."]}, "structure": {"cell": {"a": 5.388, "c": 4.209}, "sites": [["Sm", "1a", 0, 0, 0], ["Pd", "2c", "1/3", "2/3", 0], ["Al", "3g", 0.5, 0, 0.5]], "relaxed_in": "vdW-DF-cx", "starting_structure": "a measured one from the Crystallography Open Database"}, "values": {"longitudinal_sound_speed_of_a_polycrystal_in_km/s": 5.44, "shear_sound_speed_of_a_polycrystal_in_km/s": 3.05, "Debye_mean_of_the_sound_speeds_in_km/s": 3.39, "highest_sound_speed_in_any_direction_in_km/s": 5.93, "lowest_sound_speed_in_any_direction_in_km/s": 2.92, "acoustic_impedance_of_a_polycrystal_in_MRayl": 37.9, "Debye_temperature_from_the_elastic_constants_in_K": 387, "least_lattice_thermal_conductivity_at_300_K_by_Cahill's_model_in_W/(m_K)": 0.85, "lattice_thermal_conductivity_at_300_K_by_Slack's_formula_in_W/(m_K)": null}, "notes_on_the_results": {"notes": ["Sound, from the elastic constants by VASP's vdW-DF-cx: in a polycrystal 5.44 km/s lengthwise and 3.05 in shear, from a bulk modulus of 120 GPa, a shear modulus of 64.7 GPa and a density of 6.97 g/cm³. Its acoustic impedance is 37.9 MRayl.", "The three waves' speeds in km/s are 5.26, 3.07 and 2.92 along a; 5.93, 3.07 and 3.07 along c. Over all directions they range from 2.92 to 5.93.", "Debye temperature: 387 K, from a mean speed of 3.39 km/s, which is over the single crystal's directions and weights the slowest waves most.", "Cahill's model gives 0.85 W/(m K) at 300 K for the conductivity that its lattice would have as a glass, which is roughly the least that it could have.", "In vdW-DF-cx it is a metal, whose electrons carry and scatter heat, so Slack's estimate is left out."]}, "run_times": {"this_calculation": ["The learned potential PET-OMat, finite-difference Hessian to precondition DFT's relaxation, 4 runs (6 atoms): 1 to 10 s each on 4 vCPUs (AMD EPYC), summing to 22 s.", "VASP, vdW-DF-cx relaxation in a fixed cell for the elastic constants, 4 runs (6 atoms, 2,704 k-points): from 96 s (1 step) to 11 min (2 steps) on 16 vCPUs (AMD EPYC), summing to 22 min.", "Together these used 5.9 vCPU-hours."]}}